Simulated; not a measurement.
{"formula": "Cd2SiAs4", "space_group": "Pnma", "property": "point defect", "of": {"defect": "Ge on As's site", "site": ["As", "4c", 0.1099, 0.25, 0.4264]}, "method": {"name": "r²SCAN supercell at one k-point, searched from several starting structures in PBEsol, corrected for its size, and set against HSE06's band edges", "program": "VASP 6.6.1, with our DFT code for the band edges and the permittivity, and pydefect 0.10.1 for the correction", "known_error": "Twenty-four acceptors' levels were 0.26 eV from measured ones on average, and mostly too deep; formation energies were 0.5 eV off for Schottky and Frenkel pairs, nearly all in halides, and a like calculation of neutral oxygen vacancies was 0.8 eV off."}, "notes": ["Only the nearest neighbours are listed, so longer bonds may be left out."], "values": {"host_band_gap_eV": 0.77, "stable_charges": [0, -1], "transition_levels": [{"charges": "0/-1", "above_valence_band_eV": 0.02, "below_conduction_band_eV": 0.75, "kind": "shallow acceptor"}], "formation_energy_with_fermi_level_at_valence_band_top_eV": {"0": 0.81, "-1": 0.83}, "formation_energy_with_fermi_level_in_mid_gap_eV": 0.44, "growth_for_these_energies": {"favours_the_defect": "most", "chemical_potentials_from_elements_at_0_K_eV": {"Ge": -0.16, "As": -0.11}, "in_equilibrium_with": ["the phases into which the crystal would decompose, in its place", "solid CdAs₂ from the Materials Project", "solid Cd₃As₂ from the Materials Project", "solid CdGeAs₂ from the Materials Project"]}}, "structure": {"cell": {"a": 7.279, "b": 7.362, "c": 12.652}, "sites": [["Cd", "8d", 0.0986, 0.0158, 0.13], ["Si", "4c", 0.4187, 0.25, 0.9195], ["As", "4c", 0.1049, 0.25, 0.9625], ["As", "4c", 0.1099, 0.25, 0.4264], ["As", "8d", 0.0389, -0.005, 0.673]], "relaxed_in": "r²SCAN", "starting_structure": "a guess, made by putting other elements into another crystal's structure, and relaxing or resizing it with learned potentials"}, "ground_state": {"method": "r²SCAN", "program": "our DFT code", "energy_above_hull_meV_per_atom": 6, "magnetic_order": "none"}, "notes_on_the_results": {"notes": ["Charges from +1 to −1 were calculated, in a supercell of 56 atoms whose images lie 10.4 Å apart. There, at one mean-value k-point, away from Γ, VASP relaxed eleven defect structures with PBEsol, and then, with r²SCAN, the best at each charge that the defect held. A relaxation stops, often at its first step in the second functional, once it is predicted to gain under 4 meV more in the first or 8 meV in the second, and that gain is counted. One that runs out of steps may have up to 50 meV left. The size correction (after Kumagai and Oba) uses a static permittivity of 15.3 to 17.7 by axis. Of three sites it is on the one that is lowest at a charge of −1, by 0.13 and 0.25 eV in PBEsol. Its other charges were started only there, and on another site its levels may differ.", "Aligned by the mean electrostatic potential, HSE06's valence-band top lies 0.13 eV below r²SCAN's, and its conduction-band bottom 0.14 eV above r²SCAN's, whose gap is 0.50 eV with the supercell's settings. Unless it is said below, a deep level stays put while those edges move, so its depth changes by that edge's shift.", "The level (0/−1) is shallow: no deeper state of its hole was found by a search that began in PBEsol, and a hydrogen-like model with a calculated band mass of 0.4 free-electron masses binds it by roughly 0.02 eV.", "At a charge of −1, it has 1 Si at 2.44 Å and 2 As at 2.50 Å, where As had 1 Si at 2.39 Å and 2 As at 2.45 Å.", "These energies put the crystal 6 meV per atom above its competing phases of other formulas, which is within the functional's error, so it is taken as level with them, which narrows the chemical potentials' range or fixes them.", "The remaining notes are on the crystal's structure and ground state.", "At its size, the gap in r²SCAN is typically 20 to 40% too narrow, by our tests, and can be under half the real one."]}, "run_times": {"this_property": ["Our DFT code, r²SCAN single point (28 atoms, 18 k-points): 19 s on 4 vCPUs (Intel Xeon).", "Our DFT code, HSE06 single point with band energies (28 atoms, 24 k-points, bands at 4 k-points): 5.4 min on 32 vCPUs (Intel Xeon).", "Our DFT code, r²SCAN single point with band energies (28 atoms, 32 k-points, bands at 4 k-points): 17 s on 16 vCPUs (Intel Xeon).", "Our DFT code, r²SCAN DFPT Γ-point phonons, permittivity and Born charges with their ground state (28 atoms, 36 k-points, 144-point k-mesh for the density and further k-points of its own for the field's response): 10 min on 16 vCPUs (Intel Xeon).", "pydefect, finite-size charge corrections, 10 runs: 2 to 3 s each on 4 vCPUs (AMD EPYC), summing to 24 s.", "Its runs, timed or not, include those on the perfect crystal, and any on an element, but not those behind its hull of competing phases."]}}